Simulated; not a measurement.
{"formula": "Hf2ON2", "space_group": "P1", "property": "point defect", "of": {"defect": "interstitial N"}, "method": {"name": "HSE06 supercell at one k-point, with the atoms held where r²SCAN left them after a search in PBEsol, and corrected for its size", "program": "VASP 6.6.1, with our DFT code for the band gap and the permittivities, and pydefect 0.10.1 for the correction"}, "notes": ["Charges from +3 to −3 were calculated, in a supercell of 80 atoms whose images lie 10.0 Å apart. There, at one mean-value k-point, away from Γ, VASP relaxed 32 defect structures with PBEsol, and then, with r²SCAN, the best at each charge that the defect held. A relaxation stops, often at its first step in the second functional, once it is predicted to gain under 4 meV more in the first or 8 meV in the second, and that gain is counted. One that runs out of steps may have up to 50 meV left. The size correction (after Kumagai and Oba) uses a static permittivity of 23 to 25 by axis.", "The search stops at a charge of +3, though the defect has more electrons to lose. So a level may be missing where the Fermi level is low.", "Only its likeliest places were calculated, so a lower one may have been missed. Only the nearest neighbours are listed, so longer bonds may be left out.", "The remaining notes are on the crystal's structure and ground state.", "The gap in r²SCAN is typically 20 to 30% too narrow, by our tests."], "caution": "Some of these results are doubtful; see the notes after them.", "values": {"host_band_gap_eV": 3.17, "stable_charges": [3, 1, -1, -3], "further_charges_may_be_stable": true, "transition_levels": [{"charges": "+3/+1", "above_valence_band_eV": 1.13, "below_conduction_band_eV": 2.03}, {"charges": "+1/-1", "above_valence_band_eV": 1.58, "below_conduction_band_eV": 1.59}, {"charges": "-1/-3", "above_valence_band_eV": 1.8, "below_conduction_band_eV": 1.37}]}, "structure": {"cell": {"a": 8.689, "b": 8.705, "c": 8.704, "alpha": 109.6, "beta": 109.45, "gamma": 109.24}, "sites": [["Hf", "1a", 0, 0, 0], ["Hf", "1a", 0.0036, 0.509, 0.5024], ["Hf", "1a", 0.0485, 0.2622, 0.7332], ["Hf", "1a", 0.2193, 0.4714, 0.1884], ["Hf", "1a", 0.2426, 0.21, 0.4716], ["Hf", "1a", 0.2614, 0.7278, 0.9696], ["Hf", "1a", 0.2842, 0.9717, 0.7633], ["Hf", "1a", 0.4716, 0.1842, 0.2251], ["Hf", "1a", 0.4976, 0.427, 0.9391], ["Hf", "1a", 0.5028, 0.9376, 0.4332], ["Hf", "1a", 0.5329, 0.755, 0.7152], ["Hf", "1a", 0.7135, 0.4679, 0.6879], ["Hf", "1a", 0.7543, 0.712, 0.4826], ["Hf", "1a", 0.7638, 0.2411, 0.983], ["Hf", "1a", 0.7929, 0.9817, 0.2628], ["Hf", "1a", 0.966, 0.6921, 0.2267], ["O", "1a", 0.2181, 0.737, 0.2147], ["O", "1a", 0.2675, 0.2728, 0.2509], ["O", "1a", 0.4764, 0.4942, 0.7071], ["O", "1a", 0.5198, 0.995, 0.7045], ["O", "1a", 0.7063, 0.6915, 0.2039], ["O", "1a", 0.7351, 0.9845, 0.0087], ["O", "1a", 0.7841, 0.9939, 0.5165], ["O", "1a", 0.9798, 0.4867, 0.7519], ["N", "1a", 0.0088, 0.2545, 0.4631], ["N", "1a", 0.023, 0.7732, 0.5079], ["N", "1a", 0.0232, 0.9498, 0.2317], ["N", "1a", 0.2067, 0.9504, 0.9643], ["N", "1a", 0.2442, 0.1803, 0.7019], ["N", "1a", 0.2885, 0.71, 0.7361], ["N", "1a", 0.2988, 0.4987, 0.9874], ["N", "1a", 0.4777, 0.6789, 0.4401], ["N", "1a", 0.4879, 0.1847, 0.4888], ["N", "1a", 0.5248, 0.9567, 0.2013], ["N", "1a", 0.5279, 0.2348, 0.0209], ["N", "1a", 0.7202, 0.4496, 0.4306], ["N", "1a", 0.7634, 0.4649, 0.9413], ["N", "1a", 0.7921, 0.7531, 0.7483], ["N", "1a", 0.9758, 0.2032, 0.9232], ["N", "1a", 0.9959, 0.4529, 0.2464]], "relaxed_in": "r²SCAN", "starting_structure": "a calculated one from the Materials Project"}, "ground_state": {"method": "r²SCAN", "program": "our DFT code", "energy_above_hull_meV_per_atom": 0, "magnetic_order": "none"}, "notes_on_the_results": {"notes": ["VASP then ran HSE06 on eight of the defect's structures and on the perfect cell, with the atoms held. Those are the states that were stable in r²SCAN or might become so, and the hybrid hasn't tested any other charge. The valence-band top is the perfect cell's highest level, moved by r²SCAN's step from its k-point to the true top, and the gap of 3.2 eV is HSE06's by our DFT code. These values leave out spin–orbit coupling, which hardly changes the ground state's gap.", "As the Fermi level rises through the gap, the defect's charge goes from +3 to +1, then −1, then −3. (+3/+1) lies 1.13 eV above the valence-band top and 2.03 eV below the conduction-band bottom. It takes more than one electron at once, but there the charge +2 lies 0.03 eV higher, so near that a negative U isn't shown. (+1/−1) lies 1.58 eV above the valence-band top and 1.59 eV below the conduction-band bottom. It takes more than one electron at once, but there the charge 0 lies 0.02 eV higher, so near that a negative U isn't shown. (−1/−3) lies 1.80 eV above the valence-band top and 1.37 eV below the conduction-band bottom. It takes more than one electron at once (negative U), and there the charge −2 lies 0.60 eV higher.", "Counting from the valence-band top, the study from r²SCAN's energies, in the same gap, has (+3/+1) at 1.05 eV; (+1/0) at 1.53 eV; (0/−1) at 1.55 eV; (−1/−3) at 1.65 eV.", "At a charge of −3, it has 4 Hf at 2.03 to 2.12 Å and 1 O at 2.47 Å. At a charge of −1, it has 1 N at 1.42 Å. At a charge of +1, it has 1 N at 1.26 Å, and one N atom has moved 0.7 Å away from it. At a charge of +3, it has 2 N at 1.30 to 1.33 Å.", "At a charge of +1, HSE06 leaves a force of 1.3 eV/Å, net of any in the perfect cell, on an atom, so that state might gain up to some tenths of an eV by relaxing.", "HSE06 often makes so wide a gap too narrow, by a few tenths of an eV or, in the widest, by over 2 eV, so levels may lie further from one edge or both than is given, and one just inside the true gap may be missed.", "Another form of this crystal is 2 meV per atom lower, so this one may be unstable to a distortion that this supercell can't hold."], "on_the_method": {"known_error": "This sort of defect wasn't checked systematically, but donors' levels deeper than 0.1 eV were 0.3 eV from measured ones on average, and anion vacancies' 0.5 eV."}}, "run_times": {"this_property": ["Our DFT code, r²SCAN single point (40 atoms, 3×3×3 k-mesh): 23 s on 16 vCPUs (AMD EPYC).", "Our DFT code, HSE06 single point with band energies (40 atoms, 3×3×3 k-mesh, bands at 1 k-point): 13 min on 32 vCPUs (Intel Xeon).", "Our DFT code, r²SCAN single point with band energies (40 atoms, 48 k-points, bands at 4 k-points): 51 s on 16 vCPUs (AMD EPYC).", "Our DFT code, r²SCAN DFPT Γ-point phonons, permittivity and Born charges with their ground state (40 atoms, 3×3×3 k-mesh, further k-points of its own for the field's response): 11 min on 16 vCPUs (AMD EPYC).", "pydefect, finite-size charge corrections, 49 runs: 2 to 5 s each on 4 vCPUs, summing to 2.0 min.", "Its runs, timed or not, include those on the perfect crystal, and the semilocal search for the defect's structures."]}}